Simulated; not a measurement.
{"formula": "Sm2Mn3Sb4S12", "space_group": "P-1", "property": "relaxed structure and ground state", "method": {"name": "AM05", "program": "VASP 6.6.1", "in_general": "The crystal is relaxed with density functional theory in VASP, a plane-wave PAW code, using AM05, a GGA functional, with spin. DFT starts from a learned potential's guess (PET-MAD or PET-OMat) where that lies near the starting structure, and from the starting structure too where the guess goes far. A few collinear magnetic orders are tried wherever a moment survives, and the relaxation keeps the starting symmetry unless such an order lowers it. All this is at 0 K, for perfectly ordered crystals, without zero-point energy, spin–orbit coupling, a Hubbard U or long-range dispersion forces. VASP gives the energies, forces and stresses, and our own optimiser moves the atoms and the cell, with the stress corrected for the finite cutoff.", "caveats": ["Sm's empty 4f level may really lie below the conduction band, and narrow the gap.", "Holding 4f in the core can leave false steps in formation energy against La and Lu, which keep it in the valence. We haven't measured them in AM05. A frozen 4f shell overstates the lanthanides' contraction. In our r²SCAN tests against measured cells, insulators' volumes were typically 2% too large with Pr or Nd and 1 to 2% too small with Dy to Tm, against 0.5% too large with Y, La or Lu.", "Our PAW files hold the 4f electrons of Sm in the core, as those of a trivalent ion, so its 4f moments and levels are left out unless a method treats that shell by name."]}, "notes": ["Sm is calculated as trivalent, with its 4f electrons held in the core, so their moment and levels are left out."], "structure": {"cell": {"a": 3.833, "b": 9.992, "c": 11.872, "alpha": 93.09, "beta": 98.43, "gamma": 100.45}, "sites": [["Sm", "2i", 0.1162, 0.3422, 0.8617], ["Mn", "1a", 0, 0, 0], ["Mn", "2i", 0.2584, 0.9972, 0.3873], ["Sb", "2i", 0.2818, 0.7354, 0.8162], ["Sb", "2i", 0.4907, 0.3382, 0.5485], ["S", "2i", 0.087, 0.4766, 0.6517], ["S", "2i", 0.1381, 0.0796, 0.1988], ["S", "2i", 0.1711, 0.8623, 0.5449], ["S", "2i", 0.2659, 0.4416, 0.1017], ["S", "2i", 0.4151, 0.8219, 0.024], ["S", "2i", 0.4868, 0.1961, 0.7118]], "relaxed_in": "AM05", "starting_structure": "a measured one from the Crystallography Open Database", "before_relaxation": {"space_group": "C2/m", "cell": {"a": 19.878, "b": 3.903, "c": 14.875, "beta": 126.63}, "sites": [["Sm", "4i", 0.24, 0, 0.1333], ["Mn", "2a", 0, 0, 0], ["Mn", "4i", 0.1987, 0, 0.3779], ["Sb", "4i", 0.1056, 0, 0.551], ["Sb", "4i", 0.4627, 0, 0.1893], ["S", "4i", 0.0561, 0, 0.1966], ["S", "4i", 0.1702, 0, 0.8946], ["S", "4i", 0.2549, 0, 0.7081], ["S", "4i", 0.348, 0, 0.5503], ["S", "4i", 0.3959, 0, 0.9754], ["S", "4i", 0.4107, 0, 0.346]]}}, "values": {"volume_Å3_per_atom": 20.99, "density_g_per_cm3": 5.04, "band_gap_eV": 0.66, "least_direct_gap_eV": 0.84, "magnetic_order_without_4f_moments": "antiferromagnetic", "net_spin_moment_without_4f_moments_μB_per_formula_unit": 0.0, "largest_atomic_spin_moment_without_4f_moments_μB": 3.96}, "measured": ["The calculation began from the structure of COD 4316011 (Zhao et al., Inorganic Chemistry, 2010, doi:10.1021/ic9025206)."], "notes_on_the_results": {"notes": ["Relaxed Sm₂Mn₃Sb₄S₁₂: space group P-1, 21 atoms in the primitive cell, 20.99 Å³ per atom, 5.04 g/cm³", "The crystal began in space group C2/m with 21 atoms in the primitive cell, and lost some of that symmetry.", "Neighbours: Sm has 8 S at 2.86 to 2.92 Å. Mn1 has 6 S (2 at 2.40, 2 at 2.59 and 2 at 2.66 Å) [MnS₆ octahedron, uneven bonds, angles 86 to 94°]. Mn2 has 6 S (5 at 2.38 to 2.62 and 1 at 3.17 Å) and 1 Mn at 3.02 Å [MnS₆ octahedron, uneven bonds, angles 79 to 102°]. Sb1 has 6 S at 2.52 to 3.06 Å [1 more S at 3.52 Å]. Sb2 has 5 S at 2.46 to 2.96 Å [1 more S at 3.49 Å]. S1 has 3 Sb (1 at 2.55, 1 at 2.64 and 1 at 3.06 Å) and 1 Sm at 2.89 Å. S2 has 2 Mn at 2.40 and 2.44 Å and 2 Sb at 2.66 Å. S3 has 3 Mn (1 at 2.38, 1 at 2.39 and 1 at 2.54 Å) and 2 Sb at 2.84 and 2.96 Å. S4 has 2 Sb at 2.81 and 2.82 Å and 3 Sm (1 at 2.86, 1 at 2.87 and 1 at 2.91 Å). S5 has 1 Sb at 2.52 Å, 2 Mn at 2.59 and 2.66 Å and 2 Sm at 2.89 and 2.92 Å. S6 has 1 Sb at 2.46 Å, 2 Mn at 2.62 and 3.17 Å and 2 Sm at 2.88 and 2.92 Å. The shortest Sb–Sb distance is 3.48 Å, Mn–Sb 3.71 Å, Sm–Sm 3.83 Å, Sm–Mn 3.85 Å and Sm–Sb 3.94 Å.", "Elemental S couldn't be calculated in AM05, so there is no formation energy.", "Holding 4f in the core can leave false steps in formation energy against La and Lu, which keep it in the valence. We haven't measured them in AM05. A frozen 4f shell overstates the lanthanides' contraction. In our r²SCAN tests against measured cells, insulators' volumes were typically 2% too large with Pr or Nd and 1 to 2% too small with Dy to Tm, against 0.5% too large with Y, La or Lu. Sm's empty 4f level may really lie below the conduction band, and narrow the gap.", "Magnetism: antiferromagnetic, with no net moment. Spins are opposed in all of the Mn2–Mn2 pairs at 3.02 Å and in none at 3.56 Å. The spins form alternating (102) layers, 2.9 Å apart. The pairs that S bridges at over 140° are Mn–S–Mn at 4.56 Å (141°), all opposed. The moments within atomic spheres, whose radii are about 0.4 of each atom's shortest bond and so grow with it, are Mn1 ±3.96, Mn2 ±3.83 μB. Sm's 4f moment is left out, since its 4f electrons are held in the core.", "This is the lowest state found from 16 collinear starts. On one structure from earlier in the search, far from the final one, rougher runs with fewer k-points give the states these energies in meV per Mn, by the share of pairs that are opposed: this order (half of Mn2–Mn2 at 3.27 Å and all of Mn1–Mn2 at 4.55 Å), −122; half of Mn2–Mn2 at 3.27 Å and none of Mn1–Mn2 at 4.55 Å, −94; all of Mn2–Mn2 at 3.27 Å and half of Mn1–Mn2 at 4.55 Å, −93; parallel, 0. With each relaxed and with the full k-points, this state lies 98 meV per Mn below parallel spins. The list leaves out further states, from −45 up. In the list, the states at −93 and 0 are metals.", "Band gap (AM05): 0.66 eV, indirect. The least direct gap is 0.84 eV. That is in the zone of the magnetic cell, which is twice as large as the crystal's primitive cell and folds its bands."]}, "run_times": {"this_calculation": ["The learned potential PET-OMat, first guess at the structure, which DFT may not use (21 atoms): 16 s on 4 vCPUs (AMD EPYC).", "VASP, AM05 single point, 23 runs (spin-polarised): from 2.2 min (21 atoms, 12 k-points, light settings) to 33 min (42 atoms, 40 k-points, light settings) on 32 vCPUs, summing to 5.4 h.", "The learned potential PET-OMat, finite-difference Hessian to precondition DFT's relaxation, 2 runs: 10 s (21 atoms) and 16 s (42 atoms) on 4 vCPUs.", "VASP, AM05 relaxation, 2 runs (spin-polarised): 11 min (21 atoms, 54 k-points, 4 steps) and 76 min (42 atoms, 12 k-points, 8 steps) on 32 vCPUs.", "VASP, AM05 single point with band energies (42 atoms, 24 k-points, bands at 216 k-points, spin-polarised): 6.1 h on 32 vCPUs (AMD EPYC).", "Together these used 415 vCPU-hours."]}}